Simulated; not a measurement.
{"formula": "Ba2Cu2PtO6", "space_group": "R-3m", "property": "relaxed structure and formation energy", "method": {"name": "r²SCAN", "program": "dft", "known_error": "On oxides and halides in our tests, it missed measured formation enthalpies by 0.07 eV per atom and volumes by 1% on average. Its competing phases and elements may have used any of our builds. Put on one zero, their energies agreed within 0.13 meV per atom in nine of ten, but about one magnetic run in fifty ended in another state."}, "notes": ["A learned potential took the relaxation's first steps, and DFT finished it. No distortion of lower symmetry was looked for, except any that an order of spins or orbitals brings, so the crystal may be unstable against one.", "The values with spin–orbit coupling rest on a further run, with no atom moved and the spins started along c. All the others leave it out.", "The hull is built from a list of measured and predicted phases of these elements, in the same method. Most of those were relaxed by a learned potential and then loosely by DFT, which in a few left the potential's cell as it was.", "In our tests the cohesive energies of 22 transition metals missed by 0.4 eV per atom on average, and a compound carries its elements' errors in proportion.", "The formation energy is relative to bcc Ba, fcc Cu, fcc Pt and O₂ molecules.", "Our list of phases has no other structure of this formula, so none was compared.", "r²SCAN binds monovalent Cu in oxides too weakly against divalent Cu and the metal, by about 0.1 eV for each Cu atom in our test against measurement. So it makes Cu₂O unstable against CuO and Cu, though the real one is stable.", "Its gap is called direct or indirect in the zone of the magnetic cell, which is twice as large as the crystal's primitive cell and folds its bands.", "r²SCAN can choose the wrong magnetic order, or give one to a crystal that really has none."], "caution": "Some of these results are doubtful; see the notes after them.", "values": {"formation_energy_eV_per_atom": -1.51, "energy_above_hull_meV_per_atom": 108, "cohesive_energy_eV_per_atom": 4.65, "band_gap_eV": 0.29, "gap_is_direct": false, "least_direct_gap_eV": 0.37, "density_g_per_cm3": 7.25, "volume_Å3_per_atom": 14.43, "magnetic_order": "antiferromagnetic", "kind_of_order_is_decided_in_this_method": false, "net_moment_μB_per_formula_unit": 0.0, "formation_energy_with_spin_orbit_eV_per_atom": -1.52, "band_gap_with_spin_orbit_eV": 0.28, "dimensions_of_bonding": 3, "is_polar": false, "nearest_neighbours_Å": {"Cu–O": 1.83, "Pt–O": 2.02, "Ba–O": 2.73}, "neighbours": {"Ba": "9 O (3 at 2.73 and 6 at 2.97 Å) [3 more O at 3.63 Å]", "Cu": "3 O at 1.83 Å and 1 Cu at 2.94 Å [CuO₃ trigonal plane]", "Pt": "6 O at 2.02 Å [PtO₆ octahedron, angles 83 to 97°]", "O": "1 Cu at 1.83 Å, 1 Pt at 2.02 Å (Cu–O–Pt 137°) and 3 Ba (1 at 2.73 and 2 at 2.97 Å)"}, "shortest_distances_of_other_pairs_Å": {"Ba–Cu": 3.04, "Ba–Pt": 3.56, "Cu–Pt": 3.59, "Ba–Ba": 3.79}, "lowest_mixture_of_other_formulas": [{"formula": "Ba3CuPtO6", "space_group": "C2/c", "share_of_atoms": 0.5, "formation_energy_eV_per_atom": -2.026, "structure_is_by_analogy": true}, {"formula": "CuO", "space_group": "C2/c", "share_of_atoms": 0.273, "formation_energy_eV_per_atom": -0.771, "structure_is_from": "the Materials Project"}, {"formula": "BaPtO3", "space_group": "P6_3cm", "share_of_atoms": 0.227, "formation_energy_eV_per_atom": -1.738, "structure_is_by_analogy": true}], "energy_above_that_mixture_meV_per_atom": 108}, "structure": {"cell": {"a": 5.838, "c": 16.138}, "sites": [["Ba", "6c", 0, 0, 0.2204], ["Cu", "6c", 0, 0, 0.4091], ["Pt", "3a", 0, 0, 0], ["O", "18h", 0.1525, 0.8475, 0.0812]], "relaxed_in": "r²SCAN", "before_relaxation": {"source": "a calculated one from the Alexandria database", "space_group": "R-3m", "cell": {"a": 5.914, "c": 16.3}, "sites": [["Ba", "6c", 0, 0, 0.221], ["Cu", "6c", 0, 0, 0.4106], ["Pt", "3a", 0, 0, 0], ["O", "18h", 0.1517, 0.8483, 0.0813]]}}, "notes_on_the_results": {"notes": ["Through its 9 O, Ba shares faces with 3 Ba and 1 Pt, edges with 3 Cu and 3 Pt, and corners with 6 Ba and 3 Cu. Through its 3 O, Cu shares edges with 3 Ba, and corners with 3 Ba and 3 Pt. Through its 6 O, Pt shares faces with 2 Ba, edges with 6 Ba, and corners with 6 Cu.", "The magnetic order is undecided, since the states that were compared may fill their orbitals differently.", "In its magnetic order, a distortion strains the crystal by up to 2.7% and shifts atoms by up to 0.06 Å, which is averaged out in the structure that is given. Before that averaging, Cu has 3 O (2 at 1.83 and 1 at 1.85 Å).", "Spin–orbit coupling changes the gap by at most a third, and on average narrows the direct gaps by under a third of the least one, so the bands are taken not to be inverted by it.", "Without a U, the gap in r²SCAN of a compound with moments on an open d shell can be several times too narrow."]}, "run_times": {"relaxation_and_ground_state": ["The learned potential PET-MAD, first guess at the structure, which DFT may not use (11 atoms): 10 s on 4 vCPUs (AMD EPYC).", "r²SCAN single point, 5 runs (11 atoms): from 8 s (6×6×6 k-mesh, light settings) to 23 s (6×6×6 k-mesh, spin-polarised, light settings) on 4 vCPUs (AMD EPYC), summing to 68 s.", "r²SCAN single point, 11 runs (spin-polarised): from 8 s (22 atoms, 108 k-points, light settings) to 38 s (22 atoms, 392 k-points) on 16 vCPUs (AMD EPYC), summing to 3.1 min.", "r²SCAN relaxation, 2 runs (spin-polarised): 17 s (11 atoms, 320 k-points, 6 steps) and 42 s (22 atoms, 144 k-points, 8 steps) on 16 vCPUs (AMD EPYC).", "r²SCAN single point with band energies, 3 runs (22 atoms, spin-polarised): from 13 s (48 k-points, bands at 12 k-points) to 86 s (392 k-points, bands at 150 k-points) on 16 vCPUs, summing to 2.6 min.", "r²SCAN+SOC single point with band energies, 2 runs (22 atoms, 48 k-points): 34 s (bands at 12 k-points) and 57 s (with a search for the band edges over many further k-points) on 16 vCPUs (AMD EPYC).", "Together these used 2.3 vCPU-hours."]}}